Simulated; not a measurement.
{"formula": "ZrNi6Zn6", "space_group": "Immm", "property": "plasma frequency and Fermi velocity", "method": {"name": "r²SCAN", "program": "The DFT code and BoltzTraP2 26.3.1", "known_error": "In our tests on 28 metals, its plasma frequencies missed the measured ones by 13% in the median and were mostly too high, most of all in the magnets Fe and FeSn, at 1.7 and 2.6 times the measured."}, "notes": ["BoltzTraP2 interpolated the bands from 1462 irreducible k-points. The sums over the Fermi surface are at 300 K, without spin–orbit coupling. The plasma frequency is Drude's, unscreened. All electrons are taken to have one mean free path λ, which isn't calculated. Correlations that make electrons heavier are left out."], "structure": {"cell": {"a": 4.838, "b": 8.149, "c": 8.405}, "sites": [["Zr", "2a", 0, 0, 0], ["Ni", "4h", 0, 0.2753, 0.5], ["Ni", "8k", 0.25, 0.25, 0.25], ["Zn", "4g", 0, 0.3402, 0], ["Zn", "4i", 0, 0, 0.349], ["Zn", "4j", 0.5, 0, 0.1988]], "relaxed_in": "r²SCAN", "starting_structure": "a calculated one from the Alexandria database"}, "values": {"plasma_frequency_eV": 3.79, "rms_fermi_velocity_1e5_m_per_s": 3.85, "resistivity_times_mean_free_path_1e-16_ohm_m2": 14.4, "lowest_plasma_frequency_eV": 2.68, "highest_plasma_frequency_eV": 5.08, "resistivity_times_mean_free_path_along_best_axis_1e-16_ohm_m2": 8.54, "resistivity_times_mean_free_path_along_worst_axis_1e-16_ohm_m2": 24.6}, "ground_state": {"method": "r²SCAN", "program": "dft", "energy_above_hull_meV_per_atom": 52, "magnetic_order": "none"}, "notes_on_the_results": {"notes": ["The plasma frequency is 5.08 eV along b, 3.18 along c and 2.68 along a, with a root mean square of 3.79. On their own k-mesh, these sums have 0.47 states per eV and atom at the Fermi level.", "The resistivity times λ is 8.54 × 10⁻¹⁶ Ω m² along b, 19.7 along c and 24.6 along a, with a harmonic mean of 14.4."]}, "run_times": {"this_property": ["r²SCAN single point with band energies, 8 runs (13 atoms, 288 k-points): from 11 s (bands at 89 k-points) to 53 s (bands at 731 k-points) on 16 vCPUs (AMD EPYC), summing to 3.5 min.", "BoltzTraP2, band interpolation and Boltzmann transport, 4 runs (13 atoms): from 3 s (6 bands, 89 irreducible k-points) to 12 s (8 bands, 1,462 irreducible k-points) on 4 vCPUs (Intel Xeon), summing to 25 s.", "Together these used 57 vCPU-minutes."]}}